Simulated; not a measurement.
{"formula": "BaTaO2N", "space_group": "P4/mmm", "property": "Seebeck coefficient against doping and temperature", "of": {"carriers": "holes"}, "method": {"name": "Boltzmann equation at a constant relaxation time, on r²SCAN's bands with spin–orbit coupling", "program": "The DFT code and BoltzTraP2 26.3.1", "known_error": "In our tests on 18 doped crystals with gaps under 1 eV in r²SCAN, it missed 76 measured coefficients by 24 μV/K in the median, and nine in ten by under 100."}, "notes": ["BoltzTraP2 interpolated the bands from 259 k-points that symmetry leaves distinct, and misses further points near the edges by about 1 meV.", "Each mass is that of one parabolic band with as many holes and the same conductivity or Seebeck coefficient. Those are of the holes alone, and count the undoped crystal's own among them.", "The values without an axis are for grains of all orientations side by side.", "While one sign of carrier conducts, the coefficient depends on how the relaxation time changes with energy, and not on its length. The second set of values has scattering in proportion to the density of states, which in doped crystals missed measurements by more, nearly always falling short, and sometimes had the wrong sign.", "Doping only moves the Fermi level in the static crystal's bands, which is crude at 10²¹ per cm³. Phonon drag and polarons are left out, and whether the crystal can be so doped or so heated isn't calculated."], "caution": "Some of these results are doubtful; see the notes after them.", "structure": {"cell": {"a": 4.101, "c": 4.104}, "sites": [["Ba", "1a", 0, 0, 0], ["Ta", "1d", 0.5, 0.5, 0.5], ["O", "2e", 0, 0.5, 0.5], ["N", "1c", 0.5, 0.5, 0]], "relaxed_in": "r²SCAN", "starting_structure": "a calculated one from the Materials Project"}, "values": {"net_doping_per_cm3": [1e+18, 1e+19, 1e+20, 1e+21], "seebeck_coefficient_microvolt_per_K": {"300 K": [420, 232, 105, 71], "600 K": [570, 384, 224, 134], "900 K": [174, 475, 323, 184]}, "seebeck_coefficient_with_scattering_by_density_of_states_microvolt_per_K": {"300 K": [344, 160, 36, -6], "600 K": [445, 259, 92, 1], "900 K": [11, 307, 160, 31]}, "seebeck_coefficient_by_axis_microvolt_per_K": {"a": {"300 K": [402, 214, 85, 103], "600 K": [532, 371, 226, 187], "900 K": [-238, 425, 363, 240]}, "c": {"300 K": [425, 237, 110, 66], "600 K": [579, 387, 224, 122], "900 K": [477, 489, 313, 168]}}, "conductivity_over_relaxation_time_1e18_per_ohm_m_s": {"300 K": [0.074, 0.72, 6.4, 53], "600 K": [0.064, 0.62, 5.8, 46], "900 K": [0.16, 0.52, 4.8, 39]}, "conductivity_over_relaxation_time_by_axis_1e18_per_ohm_m_s": {"a": {"300 K": [0.025, 0.24, 1.7, 12], "600 K": [0.018, 0.17, 1.5, 13], "900 K": [0.1, 0.16, 1.4, 13]}, "c": {"300 K": [0.17, 1.7, 16, 130], "600 K": [0.15, 1.5, 14, 110], "900 K": [0.28, 1.2, 12, 92]}}, "undoped_seebeck_coefficient_microvolt_per_K": {"300 K": 72, "600 K": 37, "900 K": -6}, "undoped_seebeck_coefficient_with_scattering_by_density_of_states_microvolt_per_K": {"300 K": -143, "600 K": -79, "900 K": -120}, "undoped_seebeck_coefficient_by_axis_microvolt_per_K": {"a": {"300 K": -680, "600 K": -469, "900 K": -361}, "c": {"300 K": 891, "600 K": 566, "900 K": 388}}, "undoped_conductivity_over_relaxation_time_1e18_per_ohm_m_s": {"300 K": 5.2e-06, "600 K": 0.0085, "900 K": 0.16}, "undoped_conductivity_over_relaxation_time_by_axis_1e18_per_ohm_m_s": {"a": {"300 K": 4e-06, "600 K": 0.0065, "900 K": 0.12}, "c": {"300 K": 7.4e-06, "600 K": 0.012, "900 K": 0.22}}, "undoped_carriers_of_each_sign_per_cm3": {"300 K": 37000000000000.0, "600 K": 6.9e+16, "900 K": 1.5e+18}, "fermi_level_below_the_valence_band_top_eV": {"300 K": [-0.06, 0.01, 0.12, 0.3], "600 K": [-0.19, -0.07, 0.08, 0.26], "900 K": [-0.32, -0.19, 0.0, 0.21]}, "conductivity_mass_in_electron_masses": {"300 K": [0.38, 0.39, 0.44, 0.53], "600 K": [0.45, 0.45, 0.48, 0.62], "900 K": [0.56, 0.57, 0.59, 0.72]}, "seebeck_mass_in_electron_masses": {"300 K": [0.56, 0.59, 0.83, 2.5], "600 K": [0.96, 0.99, 1.3, 2.6], "900 K": [1.7, 1.7, 1.9, 2.8]}, "highest_power_factor_over_relaxation_time_1e10_W_per_m_K2_s": {"300 K": 27, "600 K": 82, "900 K": 130}, "doping_at_that_power_factor_per_cm3": {"300 K": 1e+21, "600 K": 1e+21, "900 K": 1e+21}, "seebeck_coefficient_at_that_power_factor_microvolt_per_K": {"300 K": 71, "600 K": 134, "900 K": 184}, "with_a_coefficient_of_at_least_100_microvolt_per_K": {"highest_power_factor_over_relaxation_time_1e10_W_per_m_K2_s": {"300 K": 7.7}, "doping_at_that_power_factor_per_cm3": {"300 K": 1e+20}, "seebeck_coefficient_at_that_power_factor_microvolt_per_K": {"300 K": 100}}, "gap_of_these_bands_eV": 0.63}, "ground_state": {"method": "r²SCAN", "program": "dft", "energy_above_hull_meV_per_atom": 76, "magnetic_order": "none"}, "notes_on_the_results": {"notes": ["The undoped crystal's own electrons and holes change the coefficient by 10 μV/K or more up to 10¹⁹ per cm³ at 900 K, and the second set's often at heavier doping and lower temperature too. Those values hang on the gap, and on giving electrons and holes the same relaxation time. r²SCAN usually makes a gap too narrow. HSE06 gives these bands a gap of 1.43 eV.", "The bands have a gap of 0.63 eV, against a gap of 0.72 eV without spin–orbit coupling.", "Within 0.3 eV of their top, the valence bands have maxima at Γ (one valley), at Γ (one valley, 0.21 eV lower), at M (one valley, 0.26 eV lower) and at Γ (one valley, 0.30 eV lower). Valleys with a barrier of under 15 meV between them count as one.", "The undoped values hang on the gap, and the coefficient above all on the assumption that electrons and holes have the same relaxation time. At 300 and 600 K the two sets disagree even in its sign, so the bands alone don't settle it. At 300 and 600 K they hold only for a perfect crystal, since a real one's defects can outnumber so few carriers. At 300 K the coefficient can be tens of μV/K off, since the sums count no state over 18 kT from the Fermi level.", "The highest power factor is sought among the dopings of 10¹⁷ to 10²¹ per cm³ that give the coefficient the carriers' own sign, and leave the Fermi level within 0.5 eV of the gap. At 300, 600 and 900 K it is still rising at one of those limits. At 300 K its coefficient is under 100 μV/K in size, so the carriers' own conduction of heat would leave a poor thermoelectric.", "The remaining notes are on the crystal's structure and ground state.", "The crystal lies 76 meV per atom above another structure of this formula, one from our own calculations in space group P3_121.", "At its size, the gap in r²SCAN is typically 20 to 40% too narrow, by our tests, and can be under half the real one."]}, "run_times": {"this_property": ["r²SCAN+SOC single point with band energies, 2 runs (5 atoms, 250 k-points): 13 s (bands at 20 k-points) and 23 s (bands at 70 k-points) on 4 vCPUs (Intel Xeon).", "r²SCAN+SOC single point with band energies, 2 runs (5 atoms, 250 k-points): 8 s (bands at 86 k-points) and 16 s (bands at 115 k-points) on 16 vCPUs (Intel Xeon).", "BoltzTraP2, band interpolation and Boltzmann transport (5 atoms, 6 bands, 259 irreducible k-points): 17 s on 4 vCPUs (AMD EPYC).", "BoltzTraP2, band interpolation and search for valleys (5 atoms, 6 bands, 259 irreducible k-points): 20 s on 4 vCPUs (AMD EPYC).", "Together these used 11 vCPU-minutes."]}}